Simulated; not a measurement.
{"film": "amorphous In–Al oxide (In:Al = 2:1)", "defect": "one H in an oxygen vacancy", "series": "Single H atoms in oxygen vacancies in amorphous In–Al oxide (In:Al = 2:1), from site to site", "method": "Plane-wave PAW DFT in our DFT code, at the one k-point (¼, ¼, ¼) and at the film's own fixed lattice. r²SCAN found the structures, with the middle of a smooth cutoff at 330 eV in the searches and then at 540 eV. HSE06, DD-PBE0 and HISS are single points at those structures, at 510 eV. DD-PBE0 has 1/ε∞ = 0.284 of exact exchange, by the film's calculated ε∞, and HISS is a double range-separated hybrid. An even number of electrons was relaxed without spin, and then tested for a lower magnetic state in r²SCAN, but in the hybrids only at saddles with a narrow gap. \"HSE06, relaxed\" is no single point, but has each structure converged again in HSE06. At each charge DFT relaxed starting structures about the site, and for a full shell that stayed there a learned potential proposed more. The lowest form at the site was taken, which needn't be the lowest in the cell. Where hops were searched, it then settled, step by step, into any lower minimum that it reaches with its electrons kept, either over less than 0.2 eV or, if that minimum is no hop away, by a way no higher than its lowest hop. Values are for the settled form unless they say otherwise. Only forms with the H on metal were searched, and a hydroxyl beside trapped electrons may lie lower, as one did by 1.1 eV in r²SCAN in a cell of amorphous SnO₂. Further electrons count as the defect's if a metal within 4.2 Å of the H has a good share of them, so their trap may be a new bond beside it. Some starts at −1 moved metals, an O or the H by 1 to 3 Å to make room for one, and how fast such a form arises is unknown. The learned potential followed up only the first round of those starts, and only where that gave a new or lower form. A formation energy has the Fermi level at the conduction edge, counts O from ½O₂ and H from ½H₂ at rest, and has Kumagai and Oba's correction for a charge's images. A level (q/q′) is the Fermi level at which those charges tie. Levels are counted from the same method's conduction edge in the perfect cell, with its atoms at rest, so a negative one is in the gap and a positive one in the band. That edge is at Γ, from a 2×2×2 mesh. Electrons that spread over more than a quarter of the atoms are the band's, and give no value. Atoms' shares and charges, lengths and harmonic wavenumbers are r²SCAN's. A free energy adds the ideal gas and three modes for each atom that comes or goes, and no other change in the film's vibrations or edges. To see whether the glass itself had relaxed, each full shell's form was undone, with any missing O put back in the best of up to 25 holes. A form one hop away wasn't, and may include such a gain. It's the end of one of the lowest few hops, and others may end lower. A metal counts as bonded to O and to H within 2.65 and 2.45 Å for In and 2.35 and 2.2 Å for Al. A bond to O is broken or made if it passes that by 0.15 Å on both sides. Coordinates are in Å from the O, the vacant site, the H or the middle of two H.", "film's_making": "The film is modelled by 6 cubic and periodic cells of 150 atoms, with no surface and no hydrogen of their own. They're fully oxidised (In at +3, Al at +3), so no cation dopes them, and they have no carriers. A learned potential cooled each from a melt, at 30 K/ps from 1,900 to 700 K, at no pressure. Its cations began mixed at random, and cells so small can't show whether they would separate. r²SCAN relaxed the cells to zero pressure, though a cube keeps a shear stress, mostly of 1 to 2 GPa, and aged them: it put a vacancy (neutral, and +2) or a proton at each O, or a hydride beside each metal atom, relaxed, undid that and relaxed again, and kept forms that were over 0.04 eV lower with no O–O or metal–metal bond. A wider search can still find lower ones. A sputtered or ALD film isn't made so, and its structure may differ.", "known_errors": "A random sample of defects was repeated, across some tens of amorphous oxides of In or Sn with various other cations. At the same structures, 34 r²SCAN levels differed in VASP by 0.03 eV, and 70 formation energies by 0.05 (root mean squares; 2 and 4% of the gap). From each method's conduction edge, 136 levels lay on average 0.53 eV higher in r²SCAN than in the RPA with G₀W₀'s edge, and 0.38 higher in HSE06 (20 and 14% of G₀W₀'s gap). DD-PBE0's and HISS's differed from the RPA's by 2 and 4% of it (root mean squares), though their gaps are 19 and 23% wider. None of those was a one-electron level, or that of a hydroxyl's own search. The following tests are of the same methods in amorphous In–Ga–Zn oxides, and not in this film. At 34 sites r²SCAN's search was repeated with twice the effort and another seed. Of their 60 forms, 49 kept their energy within 0.05 eV. Seven came out lower, by up to 0.4 eV (about 30% of r²SCAN's gap), and four higher, by up to 0.75. Forms in five compositions were relaxed again in cells eight times as large, in r²SCAN at the lower cutoff and with no new search. Some bare vacancies then gave their electrons to the band, and fell by 0.4 to 1.5 eV (30% of r²SCAN's gap or more), so the small cell can hold forms that a film wouldn't. They were all three neutral ones whose filled level lay within 0.3 eV of the conduction edge, three of 13 from there to 0.7, and seven of nine at +1 within 0.6, but none of 13 deeper forms. With electrons kept at the defect, 39 levels moved by 0.05 eV (root mean square; 4% of that gap), and 81 formation energies by 0.06, but 20 others, in which more than five atoms move over 0.5 Å, by 0.18 (15%). Those tests were made before starts that rearrange the film were added at −1. With about twice the starts, that form's energy then stayed within 0.05 eV at 11 of 16 sites, fell at two, by up to 0.7 eV (about half of r²SCAN's gap), and rose at three, by up to 0.5. In cells eight times as large, 20 forms with two electrons trapped beside one H were relaxed again too. Five of the nine whose filled level lay over r²SCAN's conduction edge or within 0.3 eV of it gave them to the band, but none of 11 deeper ones. With their electrons kept, their levels moved by 0.05 eV (root mean square; 3% of r²SCAN's gap).", "lab_check": "Nothing that this method gives for defects in this film has been checked against measurements. Against six measured amorphous oxides with Sn or Mg, HSE06's gaps were on average 31% too narrow, and HISS's and DD-PBE0's 12 and 15% off (root mean squares). What follows is of the same method in oxides of In, Ga and Zn alone. We found no measured thermodynamic level or formation energy of this defect in an amorphous film, so those and their trends with composition are unchecked. In crystalline ZnO, r²SCAN makes H on an O site a shallow donor, as is observed. Five of hydrogen's harmonic wavenumbers in crystalline ZnO and In₂O₃ were 5.3% from measured ones in r²SCAN (root mean square, with the stretches' anharmonicity taken out), which just misses our bar of 5%. This defect's two were 8% low and 5% high. HSE06's gap of amorphous InGaZnO₄ is 21% under measured ones, and DD-PBE0's and HISS's are 8 to 9% over.", "cell": {"atoms": "In40 Al20 O90", "side_Å": 12.48, "film's_density_g/cm³": 5.73}, "site": "cell 1, site 133 (In3), an O that was chosen at random, apart from its cell's others", "that_O_in_the_perfect_film": {"its_metals_(and_how_many_O_each_has)": "In at 2.11 Å (5 O), In at 2.11 Å (5 O), In at 2.22 Å (5 O)", "Bader_charge_e": -1.28, "electron's_potential_energy_over_the_mean_at_O_eV": 0.11, "atoms_within_3.5_Å_xyz": "O 0.00 0.00 0.00; In 1.39 1.41 0.70; In 0.22 -0.47 -2.04; In -2.21 0.12 0.12; In 1.63 -1.97 0.83; O -1.96 -0.48 -1.95; O 2.09 -1.40 -1.29; O 2.52 -0.30 1.47; O -0.05 1.60 -2.52; O 0.50 1.37 2.63; O -2.22 -1.22 1.70; O 0.09 -3.23 0.38; O 0.53 3.33 0.31; O -2.57 1.80 1.50"}, "cell's_gap_eV": {"r²SCAN": 1.71, "HSE06": 2.71, "DD-PBE0": 3.73, "HISS": 3.64, "HSE06, relaxed": 2.75}, "calculated_static_permittivity_in_the_correction": 13.7, "charges": [{"charge": "+1", "starting_structures": "28", "hydrogen_is": "H on metal", "hydrogen": [{"nearest_O_Å": 2.674, "its_metals": "In at 1.83 Å (4 O), In at 2.09 Å (4 O)", "Bader_charge_e": -0.47}], "from_the_chosen_site_Å": 0.42, "film's_change": {"furthest_move": "In by 0.57 Å", "move_over_0.5_Å": "1 In", "bonds_broken": "1 In–O", "bonds_made": "1 In–O"}, "atoms_within_3.5_Å_xyz": "H 0.00 0.00 0.00; In 1.15 1.14 0.86; In 0.07 -0.74 -1.95; O -1.98 -0.84 -1.59; O -0.31 1.29 -2.36; O 1.77 -1.74 -1.09; In -2.77 -0.32 0.27; O 2.21 -0.62 1.68; O 0.23 1.07 2.78; In 1.50 -2.38 1.06; O 0.29 3.04 0.41; O 3.10 1.29 0.08; O -2.35 -1.50 1.91", "H's_wavenumbers_cm⁻¹": [1496, 716, 665], "formation_energy_eV": {"r²SCAN": 3.15, "HSE06": 3.09, "DD-PBE0": 3.56, "HISS": 3.72, "HSE06, relaxed": 3.12}, "of_which_the_images'_correction_in_r²SCAN_eV": 0.09, "a_lower_form_one_hop_away": {"hop": "from H on metal to a hydroxyl", "barrier_in_r²SCAN_eV": 1.3, "formation_energy_eV": {"r²SCAN": 2.97, "HSE06": 2.86, "DD-PBE0": 3.35, "HISS": 3.61, "HSE06, relaxed": 2.92}}, "to_add_for_a_free_energy_eV": {"for its O, against 0.2 bar of O₂": {"100 °C": -0.38}, "for its H, against 0.05 bar of H₂": {"100 °C": 0.29, "250 °C": 0.41}, "note": "Those two gases can't be in equilibrium together. In H₂, water sets a far lower potential for O, which wasn't calculated."}}, {"charge": "0", "starting_structures": "8, of which 8 gave electrons to the conduction band", "no_form": "r²SCAN found none here, and the hybrids weren't tried."}, {"charge": "−1", "starting_structures": "66, of which 38 gave electrons to the conduction band, 5 went to another place or bonding and 2 trapped their charge elsewhere in the film", "hydrogen_is": "H on metal", "hydrogen": [{"nearest_O_Å": 2.574, "its_metals": "In at 1.83 Å (4 O), In at 2.30 Å (6 O)", "Bader_charge_e": -0.48}], "trapped_electrons": {"of_the_highest_filled_level": "In with 3 O has 24% (and gains 0.80 e), In with 4 O has 13% (and gains 0.35 e)", "closest_of_those_metals": "In–In at 2.80 Å, against 3.58 in the perfect film"}, "from_the_chosen_site_Å": 0.35, "film's_change": {"furthest_move": "O by 1.33 Å", "move_over_0.5_Å": "4 O and 1 In", "bonds_broken": "5 In–O and 1 Al–O", "bonds_made": "4 In–O"}, "atoms_within_3.5_Å_xyz": "H 0.00 0.00 0.00; In 1.39 1.06 0.53; In -2.29 -0.17 -0.15; In 0.65 -0.61 -2.41; O -1.43 -0.67 -2.03; O 0.57 1.08 2.51; O -2.04 -1.47 1.49; O 2.54 -0.66 1.33; O 0.51 2.93 0.05; In 1.84 -2.44 0.72; O 2.19 -1.89 -1.39; O -2.50 1.49 1.39; O -2.52 1.86 -1.53", "H's_wavenumbers_cm⁻¹": [1465, 642, 516], "trapped_electrons'_Kohn–Sham_level_eV": {"r²SCAN": -0.18, "HSE06": -0.72, "DD-PBE0": -1.62, "HISS": -1.2, "HSE06, relaxed": -0.78}, "formation_energy_eV": {"r²SCAN": 4.83, "HSE06": 4.44, "DD-PBE0": 4.06, "HISS": 4.47, "HSE06, relaxed": 4.38}, "of_which_the_images'_correction_in_r²SCAN_eV": 0.1, "to_add_for_a_free_energy_eV": {"for its O, against 0.2 bar of O₂": {"100 °C": -0.38}, "for its H, against 0.05 bar of H₂": {"100 °C": 0.27}, "note": "Those two gases can't be in equilibrium together. In H₂, water sets a far lower potential for O, which wasn't calculated."}}], "level_(+1/−1)_from_the_conduction_edge_eV": {"r²SCAN": 0.84, "HSE06": 0.67, "DD-PBE0": 0.25, "HISS": 0.38, "HSE06, relaxed": 0.63}, "that_level_with_the_lower_forms_one_hop_away_eV": {"r²SCAN": 0.93, "HSE06": 0.79, "DD-PBE0": 0.35, "HISS": 0.43, "HSE06, relaxed": 0.73}, "stable_charge_at_the_conduction_edge,_before_any_hop": {"r²SCAN": "+1", "HSE06": "+1", "DD-PBE0": "+1", "HISS": "+1", "HSE06, relaxed": "+1"}, "those_methods_agree_on_it": true, "formation_energy_of_this_site's_vacancy_with_no_H,_before_any_settling_elsewhere,_by_charge_eV": {"+2": {"r²SCAN": 3.19, "HSE06": 3.24, "DD-PBE0": 4.15, "HISS": 4.25, "HSE06, relaxed": 3.27}, "0": {"r²SCAN": 3.39, "HSE06": 3.08, "DD-PBE0": 3.14, "HISS": 3.47, "HSE06, relaxed": 3.09}}, "energy_of_filling_it_from_H₂,_for_each_H,_with_electrons_at_the_conduction_edge_eV": {"from charge 0 to +1": {"r²SCAN": -0.24, "HSE06": 0.01, "DD-PBE0": 0.42, "HISS": 0.25, "HSE06, relaxed": 0.03}, "from charge +2 to +1": {"r²SCAN": -0.05, "HSE06": -0.15, "DD-PBE0": -0.6, "HISS": -0.53, "HSE06, relaxed": -0.15}}, "notes": ["At charge −1, in r²SCAN, the highest filled level lies over the conduction edge or within 0.3 eV of it, so in a larger cell the band may take its electrons.", "At charge −1, the film doesn't go back once the defect is undone, but in r²SCAN stays 0.08 eV over where it began."], "note_on_the_runs": "A run of rough relaxations has up to four, with the time of all and the steps of the longest.", "run_times": ["rough r²SCAN relaxations of a search, in our DFT code, 43 runs (150 atoms): 67 to 2,004 s each on 4 vCPUs (AMD EPYC, Intel Xeon).", "relaxations with a learned potential, and not DFT, 2 runs (150 atoms): 7 to 8 s each on one shared H100.", "r²SCAN relaxation and single point, in our DFT code, 4 runs (150 atoms): 184 to 348 s each on 8 vCPUs (Intel Xeon).", "single points in HSE06, DD-PBE0, HISS, with the search for lower states, in our DFT code, 3 runs (150 atoms): 34 to 48 s each on one H100.", "HSE06 relaxation and single point, in our DFT code, 3 runs (150 atoms): 20 to 26 s each on one H100.", "r²SCAN force constants by finite differences, in our DFT code, 3 runs (150 atoms): 117 to 414 s each on 8 vCPUs (AMD EPYC, Intel Xeon).", "the molecule O₂ in each method, in our DFT code (2 atoms): 44 s on one H200.", "the molecule H₂ in each method, in our DFT code (2 atoms): 43 s on one H200.", "single points in r²SCAN, HSE06, DD-PBE0, HISS, with the search for lower states, in our DFT code (150 atoms): 128 s on one H100.", "single points in HSE06, with the search for lower states, in our DFT code (150 atoms): 31 s on one H100."]}